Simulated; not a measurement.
{"formula": "TlAsS2", "space_group": "P2_1/c", "property": "relaxed structure and ground state", "method": {"name": "HSEsol", "program": "dft", "in_general": "The crystal is relaxed with density functional theory in a plane-wave PAW code, using HSEsol, a hybrid of PBEsol with a quarter of exact exchange at short range, with spin. DFT starts from a learned potential's guess (PET-MAD or PET-OMat) where that lies near the starting structure, and from the starting structure too where the guess goes far. A few collinear magnetic orders are tried wherever a moment survives, and the relaxation keeps the starting symmetry unless such an order lowers it. All this is at 0 K, for perfectly ordered crystals, without zero-point energy, spin–orbit coupling, a Hubbard U or long-range dispersion forces. Here r²SCAN relaxes each crystal first and searches its magnetic orders. HSEsol then relaxes it again on a coarser k-mesh, and its energy is corrected to the usual mesh by the change that r²SCAN shows between the two. In HSE06, where we tested it, that leaves an error of about 2 meV per atom in an insulator, and up to 20 in a metal. Where both functionals give a crystal no moments and a gap of over 0.15 eV, and r²SCAN shows that the coarser mesh displaces its structure, that is corrected in the same way.", "caveats": ["Spin–orbit coupling, which is left out, may narrow this gap. In our tests on 202 insulators with thallium, pooled over methods from PBE and r²SCAN to hybrids and G₀W₀, it took 0.15 eV off the gap in the median, and up to 1.0.", "HSEsol keeps HSE06's screening length, which HSE06's authors chose partly by its agreement with 13 solids' measured band gaps, and this crystal may have been among them."]}, "values": {"volume_Å3_per_atom": 25.58, "density_g_per_cm3": 5.57, "formation_energy_eV_per_atom": -0.281, "band_gap_eV": 2.14, "least_direct_gap_eV": 2.3, "magnetic_order": "none"}, "structure": {"cell": {"a": 6.118, "b": 11.254, "c": 12.289, "beta": 104.62}, "sites": [["Tl", "4e", 0.1579, 0.183, 0.0529], ["Tl", "4e", 0.2704, 0.5573, 0.8976], ["As", "4e", 0.2289, 0.6665, 0.197], ["As", "4e", 0.4627, 0.0884, 0.8631], ["S", "4e", 0.1913, 0.5586, 0.6509], ["S", "4e", 0.2695, 0.037, 0.6836], ["S", "4e", 0.2845, 0.6855, 0.3781], ["S", "4e", 0.4224, 0.2115, 0.3289]], "relaxed_in": "HSEsol", "starting_structure": "a measured one from the Crystallography Open Database", "before_relaxation": {"space_group": "P2_1/c", "cell": {"a": 6.114, "b": 11.313, "c": 12.296, "beta": 104.21}, "sites": [["Tl", "4e", 0.1628, 0.1879, 0.0523], ["Tl", "4e", 0.2644, 0.5557, 0.8989], ["As", "4e", 0.227, 0.6649, 0.1948], ["As", "4e", 0.466, 0.0863, 0.8647], ["S", "4e", 0.188, 0.557, 0.651], ["S", "4e", 0.271, 0.039, 0.683], ["S", "4e", 0.285, 0.689, 0.378], ["S", "4e", 0.425, 0.212, 0.333]]}}, "measured": ["Measured at an unlisted temperature: a = 6.114 Å, b = 11.313 Å, c = 12.296 Å and β = 104.21° (Balić-Žunić et al., Neues Jahrbuch für Mineralogie, Abhandlungen 168, 213, 1995; COD 9011731). The relaxed volume is 0.7% smaller. In the measured cell, the relaxed fractional coordinates put every atom within 0.07 Å of its measured place."], "notes_on_the_results": {"notes": ["Relaxed TlAsS₂: space group P2_1/c, 32 atoms in the primitive cell, 25.58 Å³ per atom, 5.57 g/cm³", "Neighbours: Tl1 has 6 S at 2.96 to 3.52 Å and 1 As at 3.50 Å [1 more S at 3.72 Å]. Tl2 has 5 S at 2.91 to 3.34 Å and 1 Tl at 3.51 Å [1 more S at 3.67 Å]. As1 has 3 S (1 at 2.18, 1 at 2.29 and 1 at 2.31 Å) [AsS₃ trigonal pyramid]. As2 has 3 S (1 at 2.19, 1 at 2.29 and 1 at 2.30 Å) and 1 Tl at 3.50 Å. S1 and S3 have 1 As at 2.18 to 2.19 Å and 3 Tl at 2.91 to 3.30 Å. S2 has 2 As at 2.30 and 2.31 Å (103° apart) and 3 Tl (1 at 3.21, 1 at 3.22 and 1 at 3.52 Å). S4 has 2 As at 2.29 Å (100° apart) and 2 Tl at 3.34 and 3.39 Å.", "DFT ends in this structure both from the starting structure and from a learned potential's guess. Those two relaxations were in r²SCAN, from whose result HSEsol went on.", "Formation energy: −0.281 eV per atom, from hcp Tl (space group P6_3/mmc), black As (space group Cmce; HSEsol puts this form 19 meV per atom lower than grey As) and orthorhombic S₈ (space group Fddd).", "Magnetism: no moments.", "r²SCAN had relaxed the crystal to 27.13 Å³ per atom.", "Band gap (HSEsol): 2.14 eV, indirect, from a point near k = (0.43, 0, −0.49) to Γ. The least direct gap is 2.30 eV, at a point near k = (0.42, 0.1, −0.65). Spin–orbit coupling, which is left out, may narrow this gap. In our tests on 202 insulators with thallium, pooled over methods from PBE and r²SCAN to hybrids and G₀W₀, it took 0.15 eV off the gap in the median, and up to 1.0. On this structure r²SCAN's gap is 1.80 eV, and its least direct gap is 1.97 eV. Here k is in the reciprocal axes of the conventional cell."]}, "run_times": {"this_calculation": ["The learned potential PET-MAD, first guess at the structure, which DFT may not use (32 atoms): 12 s on 4 vCPUs (Intel Xeon).", "r²SCAN single point, 3 runs (32 atoms): from 23 s (12 k-points, spin-polarised) to 37 s (54 k-points) on 16 vCPUs (Intel Xeon), summing to 94 s.", "r²SCAN single point (32 atoms, 6 k-points): 31 s on 4 vCPUs (Intel Xeon).", "r²SCAN relaxation, 4 runs (32 atoms): from 20 s (8 k-points, 6 steps) to 43 s (12 k-points, 9 steps) on 16 vCPUs (Intel Xeon), summing to 2.0 min.", "HSEsol relaxation (32 atoms, 6 k-points, 7 steps): 26 min on 32 vCPUs (AMD EPYC).", "r²SCAN single point with band energies, 5 runs (32 atoms, 12 k-points): from 10 s (bands at 17 k-points) to 84 s (bands at 63 k-points) on 16 vCPUs, summing to 3.2 min.", "HSEsol single point with band energies (32 atoms, 12 k-points, bands at 5 k-points): 8.0 min on 32 vCPUs (AMD EPYC).", "Together these used 20 vCPU-hours."]}}